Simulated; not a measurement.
{"formula": "Ba2GdFeO6", "space_group": "Fm-3m", "property": "magnetic ground state among collinear orders", "method": {"name": "r²SCAN+U (U = 2.5 eV on Fe)", "program": "dft", "known_error": "On oxides and halides with a U in our tests, it told rightly whether a magnet has a net moment or is an antiferromagnet in 158 of 184, missed measured ordered moments by 0.3 μB on average, and gave an order to 10 of 11 that really have none. Its competing phases and elements may have used any of our builds. Put on one zero, their energies agreed within 0.13 meV per atom in nine of ten, but about one magnetic run in fifty ended in another state."}, "notes": ["The moments are spins alone, and a site's is that within a sphere whose radius is about 0.4 of its atom's shortest bond.", "In our tests on oxides, the gap in r²SCAN with a U missed measured ones by 0.5 eV on average, and was about as often too wide as too narrow."], "caution": "Some of these results are doubtful; see the notes after them.", "structure": {"cell": {"a": 8.251}, "sites": [["Ba", "8c", 0.25, 0.25, 0.25], ["Gd", "4a", 0, 0, 0], ["Fe", "4b", 0.5, 0.5, 0.5], ["O", "24e", 0.272, 0, 0]], "relaxed_in": "r²SCAN+U (U = 2.5 eV on Fe)", "starting_structure": "a calculated one from the Alexandria database"}, "values": {"magnetic_order": "antiferromagnetic", "kind_of_order_is_decided_in_this_method": true, "net_moment_μB_per_formula_unit": 0.0, "site_moments_μB": {"Gd": [6.8, -6.8], "Fe": [2.79, -2.79]}, "list_of_orders": [{"order": "the ground state's order (spins opposed in 2/3 of the Fe–Fe pairs at 5.84 Å and 1/3 of the Fe–Gd pairs at 4.13 Å)", "energy_meV_per_magnetic_atom": -2.4}, {"order": "spins opposed in 2/3 of the Fe–Fe pairs at 5.84 Å and 2/3 of the Fe–Gd pairs at 4.13 Å", "energy_meV_per_magnetic_atom": -1.2}, {"order": "spins opposed in half of the Fe–Fe pairs at 5.84 Å and half of the Fe–Gd pairs at 4.13 Å", "energy_meV_per_magnetic_atom": -0.9}, {"order": "parallel spins", "energy_meV_per_magnetic_atom": 0}, {"order": "Fe opposed to Gd (spins opposed in none of the Fe–Fe pairs at 5.84 Å and all of the Fe–Gd pairs at 4.13 Å)", "energy_meV_per_magnetic_atom": 7.7}]}, "ground_state": {"method": "r²SCAN+U", "program": "dft", "energy_above_hull_meV_per_atom": 14}, "notes_on_the_results": {"notes": ["By their coarse meshes of k-points, the list's energies can be several meV off.", "Fe spins are opposed in 2/3 of the Fe–Fe pairs at 5.83 Å and in none at 8.25 Å. Gd spins are opposed in 2/3 of the Gd–Gd pairs at 5.83 Å and in none at 8.25 Å. The spins form alternating (100) layers, 4.1 Å apart.", "This is the lowest state found from nine collinear starts. The list's distances and energies, per Gd or Fe atom, are from rougher runs with fewer k-points, on the structure relaxed from parallel spins. With the two compared states relaxed and with the full k-points, this state lies 1.0 meV per Gd or Fe atom below parallel spins."]}}